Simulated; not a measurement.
{"material": "amorphous SiO₂/largely crystalline HfO₂ with an oxide layer of 75% Sc and 25% Ba", "family": "dipole layers between amorphous silica and largely crystalline hafnia", "design": {"dopant": "Ba", "codopant": "Sc", "share": 75}, "added_cations_1e14_per_cm2": {"Ba": 1.81, "Sc": 5.44}, "method": "Learned potentials made this structure. NEP89 quenched the two films, and PET-MAD relaxed them, and then, with every mass set to 25 u, melted the middle of the stack at 5000 K, held it at 3200 K for 4.5 ps, cooled it to 1400 K in 9 ps and then to 100 K, and relaxed it. r²SCAN at 500 eV (PAW, Γ point, dipole correction) then relaxed it for up to 12 steps, towards 0.12 eV/Å. Atoms tagged 0 stayed where the potentials put them, and those tagged 2 moved as one body. The undoped stacks' and crystalline oxides' values were calculated beforehand in the DFT code, with the same PAW files. A threshold shift is the vacuum step of a blank, which is the same stack with a layer of HfO₂, less this stack's.", "check_against_measurements": "This method missed its check: for six elements, differences between mean shifts were 0.32 V off, where 0.25 was allowed and predicting no change gives 0.44. That supports a large change's direction, and not its size. The other quantities are unchecked. No measured shift was compared for Ba. Measured with Sc alone, in other stacks: −0.05 V for a whole film of its oxide, with fixed charge taken out (Adachi et al., ECS Transactions 11(4), 157, 2007).", "limits": "There is no silicon channel, gate metal or fixed charge, and the layer was put at the interface by hand. The potentials have no explicit long-range electrostatics. PET-MAD's energies favour large dipoles more than r²SCAN's do, so it probably exaggerates differences between layers. The slab's free faces can set its gap. The melt's height is fixed by an assumed volume for each oxide, which the added thickness mostly repeats.", "note": "This is one small glass. Its step scatters from glass to glass by 0.6 to 1.2 V, depending on the layer, so only the mean of many is a prediction. A state's shares are as the DFT code divides it among the atoms, and another division would give other shares.", "zero_of_the_shifts": "The blank only adds HfO₂ to HfO₂, which should shift nothing, yet its vacuum step lies 0.26 ± 0.05 V from that of the stack with no layer, for an unknown cause. So the zero of these shifts is unsure by about that much, and those from the blank were mostly more negative than the measured ones.", "threshold_shift_of_all_cells_V": {"mean": -0.555, "standard_error": 0.081, "cells": 128, "mean_from_the_stack_with_no_layer": -0.291}, "r2SCAN": {"vacuum_step_hafnia_less_silica_eV": -1.146, "slab_gap_eV": 4.066, "highest_filled_state_shares": {"Si": 0.0, "O": 0.93, "Hf": 0.01, "Sc": 0.05, "Ba": 0.01}, "lowest_empty_state_shares": {"Si": 0.01, "O": 0.44, "Hf": 0.3, "Sc": 0.15, "Ba": 0.1}, "threshold_shift_V": -0.72, "largest_force_left_eV_per_angstrom": 0.107, "dopants": {"Ba": {"effective_coordination_number": 6.84, "oxygen_bond_angstrom": 2.79, "share_of_its_oxygens_on_Si": 0.67, "share_of_its_oxygens_on_Hf": 0.4}, "Sc": {"effective_coordination_number": 4.87, "oxygen_bond_angstrom": 2.072, "share_of_its_oxygens_on_Si": 0.54, "share_of_its_oxygens_on_Hf": 0.46}}, "Si_O_Si_bridges": 41, "oxygens_on_one_Si": 14, "O_O_bonds": 0}, "structure_from_the_learned_potentials": {"cell_angstrom": [10.5, 10.5, 29.0], "elements": "Si O O O O Si O Si O O O O O O O O Si O O O O Si Si O Si Si Si Si O O O O O O O O O Si O O O Si Si O O O Si O Si Si Si Si O O Si O O O O O O O Si Si O O Si Si O Si O O O O O O O Hf O O O O O O Hf Hf Hf Hf Hf Hf Hf O O Hf Hf Hf Hf Hf Hf Hf Hf Hf Hf O O O O O Hf O O O Hf O O Hf O O O O O O O O O O O O O Hf O O Hf O O O O O Hf O O O O O O O O Sc O Sc O O Sc O Ba O Sc Ba Sc Sc O O O", "tags": "0000011001100101111111111000100010000001101111100111010010010100111111102211121211121211122221211111122122122111212211122212221222112222111221121111111111111111111", "positions_angstrom": [[9.438, 1.567, 7.369], [3.667, 6.087, 7.528], [10.252, 8.343, 5.748], [7.912, 2.169, 7.522], [0.241, 3.894, 8.65], [0.872, 9.297, 10.844], [8.386, 2.319, 13.782], [0.986, 3.529, 7.276], [6.335, 0.138, 7.283], [6.015, 7.432, 12.223], [6.236, 9.639, 10.504], [3.45, 8.221, 9.052], [4.907, 9.695, 5.391], [10.117, 10.286, 11.027], [9.073, 8.654, 8.248], [0.17, 2.187, 11.358], [0.912, 5.01, 12.244], [10.0, 4.671, 13.019], [0.603, 5.308, 10.72], [4.482, 10.051, 13.123], [3.203, 7.947, 14.145], [6.386, 7.975, 10.712], [8.176, 1.217, 14.972], [1.805, 6.242, 12.823], [9.954, 4.853, 9.659], [6.342, 1.71, 7.638], [2.511, 9.424, 8.461], [1.383, 8.343, 5.952], [8.56, 4.728, 15.454], [2.467, 2.821, 7.399], [5.47, 8.047, 7.332], [5.261, 2.635, 6.822], [5.849, 5.761, 14.635], [9.355, 0.16, 6.588], [1.267, 4.969, 6.602], [10.402, 2.577, 6.513], [9.43, 6.233, 8.988], [3.481, 10.419, 5.803], [10.253, 1.352, 8.763], [1.84, 10.058, 9.771], [7.972, 7.201, 13.98], [2.72, 5.62, 6.282], [4.252, 1.114, 12.706], [8.786, 4.0, 10.327], [5.97, 1.618, 9.225], [5.549, 7.021, 9.633], [1.43, 2.203, 12.473], [7.583, 8.795, 6.003], [6.082, 9.27, 6.468], [6.474, 0.776, 10.526], [4.24, 9.186, 14.502], [9.261, 7.707, 9.527], [2.229, 6.995, 5.518], [8.096, 1.279, 10.693], [9.071, 9.065, 6.659], [2.196, 9.582, 5.233], [2.731, 1.303, 12.055], [1.453, 8.596, 7.558], [3.56, 4.339, 5.615], [7.988, 7.783, 10.509], [3.37, 10.364, 7.444], [0.175, 7.977, 10.27], [4.518, 7.212, 8.34], [3.714, 2.834, 6.302], [0.87, 1.976, 13.973], [1.65, 8.902, 12.205], [1.777, 7.773, 13.372], [6.71, 6.374, 13.324], [4.271, 2.131, 13.973], [9.75, 1.218, 10.373], [5.539, 1.404, 11.714], [3.457, 1.497, 5.372], [0.304, 9.92, 21.74], [3.808, 2.146, 21.949], [0.742, 4.94, 15.318], [2.01, 3.541, 20.154], [3.49, 3.734, 18.084], [7.307, 0.674, 23.329], [5.547, 3.592, 20.021], [7.303, 9.92, 21.742], [7.108, 5.048, 12.515], [0.408, 6.388, 18.101], [5.459, 3.205, 16.365], [5.555, 7.081, 23.76], [7.247, 4.921, 19.616], [3.806, 0.672, 23.328], [9.095, 2.23, 18.308], [7.31, 10.205, 19.584], [2.098, 7.507, 18.556], [2.055, 8.511, 22.225], [9.056, 3.264, 22.245], [9.054, 4.638, 23.714], [2.057, 1.824, 23.764], [9.234, 7.65, 18.292], [5.556, 8.511, 22.225], [0.368, 10.217, 19.632], [2.082, 2.339, 18.54], [6.774, 4.732, 16.209], [5.461, 7.57, 18.443], [3.784, 4.949, 19.619], [3.879, 10.26, 19.603], [7.305, 5.93, 23.339], [3.805, 5.931, 23.339], [5.561, 8.799, 20.077], [9.055, 7.08, 23.76], [5.554, 9.885, 23.692], [6.75, 6.115, 17.656], [2.053, 4.638, 23.714], [5.556, 3.263, 22.246], [2.14, 0.83, 19.913], [9.13, 0.813, 19.791], [0.341, 3.549, 18.139], [0.305, 5.93, 23.338], [3.788, 8.84, 18.16], [3.803, 4.671, 21.76], [0.306, 0.674, 23.328], [7.313, 1.137, 18.126], [3.757, 6.375, 18.018], [0.463, 1.067, 18.009], [0.304, 4.672, 21.758], [5.555, 4.639, 23.713], [7.306, 4.672, 21.759], [2.041, 8.783, 20.113], [0.306, 2.149, 21.949], [9.058, 9.883, 23.693], [2.054, 7.08, 23.758], [7.478, 3.682, 18.02], [3.806, 7.394, 21.943], [0.304, 7.394, 21.941], [9.056, 8.51, 22.225], [2.06, 6.054, 19.954], [9.038, 3.553, 20.063], [2.057, 3.263, 22.245], [9.056, 1.823, 23.767], [7.305, 7.394, 21.942], [7.307, 2.148, 21.95], [5.546, 6.133, 19.883], [5.566, 0.811, 19.867], [0.251, 4.924, 19.601], [5.558, 1.823, 23.767], [2.056, 9.885, 23.693], [0.45, 8.883, 18.065], [9.123, 8.817, 20.012], [3.801, 9.919, 21.74], [3.518, 10.25, 15.49], [3.854, 1.211, 17.915], [8.818, 10.234, 14.73], [7.577, 8.756, 15.3], [6.658, 0.801, 15.356], [4.814, 1.343, 15.719], [8.992, 7.664, 16.314], [0.575, 7.889, 14.418], [9.791, 6.365, 14.962], [8.911, 6.079, 19.571], [0.783, 10.27, 15.632], [9.123, 1.95, 16.159], [5.632, 2.331, 18.428], [3.298, 4.723, 14.922], [10.08, 3.426, 14.887], [8.32, 3.639, 12.177], [1.953, 3.768, 12.444], [5.594, 8.6, 15.155], [7.259, 8.733, 18.09]]}, "structure_after_r2SCAN": {"cell_angstrom": [10.5, 10.5, 29.0], "elements": "Si O O O O Si O Si O O O O O O O O Si O O O O Si Si O Si Si Si Si O O O O O O O O O Si O O O Si Si O O O Si O Si Si Si Si O O Si O O O O O O O Si Si O O Si Si O Si O O O O O O O Hf O O O O O O Hf Hf Hf Hf Hf Hf Hf O O Hf Hf Hf Hf Hf Hf Hf Hf Hf Hf O O O O O Hf O O O Hf O O Hf O O O O O O O O O O O O O Hf O O Hf O O O O O Hf O O O O O O O O Sc O Sc O O Sc O Ba O Sc Ba Sc Sc O O O", "tags": "0000011001100101111111111000100010000001101111100111010010010100111111102211121211121211122221211111122122122111212211122212221222112222111221121111111111111111111", "positions_angstrom": [[9.438, 1.567, 7.369], [3.667, 6.087, 7.528], [10.252, 8.343, 5.748], [7.912, 2.169, 7.522], [0.241, 3.894, 8.65], [0.866, 9.371, 10.821], [8.263, 2.586, 13.668], [0.986, 3.529, 7.276], [6.335, 0.138, 7.283], [5.904, 7.693, 12.158], [6.229, 9.716, 10.378], [3.45, 8.221, 9.052], [4.907, 9.695, 5.391], [10.142, 10.371, 11.078], [9.073, 8.654, 8.248], [0.231, 2.266, 11.294], [0.964, 5.164, 12.174], [10.021, 4.857, 12.897], [0.676, 5.387, 10.635], [4.558, 10.192, 13.23], [3.177, 8.13, 14.192], [6.363, 8.075, 10.636], [8.102, 1.504, 14.873], [1.852, 6.404, 12.757], [9.99, 4.876, 9.648], [6.342, 1.71, 7.638], [2.511, 9.424, 8.461], [1.383, 8.343, 5.952], [8.504, 5.058, 15.26], [2.467, 2.821, 7.399], [5.47, 8.047, 7.332], [5.261, 2.635, 6.822], [5.728, 6.05, 14.475], [9.355, 0.16, 6.588], [1.267, 4.969, 6.602], [10.402, 2.577, 6.513], [9.43, 6.233, 8.988], [3.481, 10.419, 5.803], [10.253, 1.352, 8.763], [1.816, 10.106, 9.723], [7.822, 7.573, 13.972], [2.72, 5.62, 6.282], [4.276, 1.226, 12.703], [8.812, 4.032, 10.308], [5.952, 1.683, 9.21], [5.557, 7.037, 9.617], [1.45, 2.353, 12.427], [7.583, 8.795, 6.003], [6.082, 9.27, 6.468], [6.488, 0.839, 10.491], [4.166, 9.392, 14.618], [9.252, 7.713, 9.529], [2.229, 6.995, 5.518], [8.105, 1.293, 10.633], [9.071, 9.065, 6.659], [2.196, 9.582, 5.233], [2.738, 1.394, 12.082], [1.453, 8.596, 7.558], [3.56, 4.339, 5.615], [7.964, 7.82, 10.49], [3.37, 10.364, 7.444], [0.137, 8.038, 10.307], [4.518, 7.212, 8.34], [3.714, 2.834, 6.302], [0.833, 2.227, 13.921], [1.76, 9.024, 12.116], [1.81, 7.937, 13.311], [6.646, 6.693, 13.246], [4.304, 2.327, 13.894], [9.761, 1.281, 10.376], [5.549, 1.447, 11.684], [3.457, 1.497, 5.372], [0.266, 10.554, 21.506], [3.77, 2.781, 21.714], [0.676, 5.253, 15.2], [1.969, 4.149, 19.904], [3.505, 4.256, 17.864], [7.269, 1.308, 23.095], [5.501, 4.21, 19.813], [7.265, 10.554, 21.508], [7.155, 5.422, 12.414], [0.382, 6.927, 17.888], [5.477, 3.531, 16.169], [5.517, 7.715, 23.526], [7.18, 5.528, 19.385], [3.768, 1.307, 23.093], [9.038, 2.768, 18.129], [7.249, 10.754, 19.356], [2.061, 8.069, 18.353], [2.017, 9.146, 21.99], [9.018, 3.899, 22.01], [9.016, 5.273, 23.48], [2.019, 2.458, 23.53], [9.218, 8.209, 18.114], [5.518, 9.145, 21.99], [0.337, 10.807, 19.411], [2.033, 2.901, 18.325], [6.732, 5.11, 16.029], [5.407, 8.151, 18.064], [3.758, 5.55, 19.374], [3.831, 10.825, 19.382], [7.267, 6.565, 23.105], [3.767, 6.565, 23.104], [5.554, 9.384, 19.773], [9.017, 7.714, 23.526], [5.516, 10.519, 23.457], [6.672, 6.596, 17.378], [2.015, 5.273, 23.479], [5.519, 3.897, 22.011], [2.103, 1.439, 19.71], [9.087, 1.391, 19.592], [0.285, 4.088, 17.923], [0.267, 6.564, 23.103], [3.72, 9.392, 17.958], [3.766, 5.305, 21.525], [0.268, 1.308, 23.094], [7.242, 1.681, 17.944], [3.684, 6.92, 17.748], [0.436, 1.616, 17.796], [0.266, 5.306, 21.524], [5.517, 5.273, 23.479], [7.268, 5.307, 21.524], [2.004, 9.397, 19.888], [0.268, 2.783, 21.715], [9.02, 10.518, 23.458], [2.016, 7.714, 23.524], [7.422, 4.203, 17.852], [3.768, 8.029, 21.709], [0.266, 8.028, 21.707], [9.018, 9.144, 21.991], [2.038, 6.652, 19.75], [9.01, 4.148, 19.845], [2.019, 3.897, 22.01], [9.018, 2.457, 23.532], [7.267, 8.028, 21.708], [7.27, 2.783, 21.716], [5.496, 6.755, 19.587], [5.501, 1.397, 19.683], [0.211, 5.483, 19.373], [5.52, 2.458, 23.533], [2.019, 10.52, 23.459], [0.403, 9.428, 17.881], [9.055, 9.415, 19.797], [3.763, 10.553, 21.506], [3.388, 10.543, 15.44], [3.809, 1.718, 17.696], [8.781, 10.546, 14.63], [7.47, 9.165, 15.329], [6.617, 0.972, 15.287], [4.77, 1.616, 15.673], [9.006, 8.102, 16.154], [0.547, 8.125, 14.26], [9.714, 6.718, 14.871], [8.862, 6.653, 19.355], [0.71, 10.563, 15.456], [9.023, 2.31, 16.022], [5.567, 2.892, 18.259], [3.275, 5.007, 14.891], [10.053, 3.736, 14.773], [8.271, 3.928, 12.149], [1.99, 3.913, 12.386], [5.423, 8.825, 15.495], [7.268, 9.282, 17.777]]}, "run_times": ["melt and quench of 2 cells with the learned potential PET-MAD, 64 runs (163 atoms): 2,089 to 5,390 s each on 4 vCPUs (AMD EPYC, Intel Xeon).", "r²SCAN relaxation, 128 runs (163 atoms): 116 to 1,160 s each on 16 vCPUs (AMD EPYC, Intel Xeon).", "HSE06 single point, 4 runs (163 atoms): 442 to 1,558 s each on 16 vCPUs (AMD EPYC, Intel Xeon)."]}